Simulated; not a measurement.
{"formula": "Cu2NpSb2O4Se2", "space_group": "C2/m", "property": "relaxed structure and formation energy", "method": {"name": "r²SCAN", "program": "dft", "known_error": "On compounds of Pa to Cm in our tests, with or without rVV10, it missed over 50 measured formation enthalpies by 0.07 to 0.08 eV per atom and 147 volumes by 2.2% on average."}, "notes": ["A learned potential took the relaxation's first steps, and DFT finished it. No distortion of lower symmetry was looked for, except any that an order of spins or orbitals brings, so the crystal may be unstable against one.", "The values with spin–orbit coupling rest on a further run, with no atom moved and the spins started along c. All the others leave it out. With Pa to Cm we haven't tested the coupling's effect on the formation energy against measurement, and it can differ much between functionals and between programs.", "The hull is built from a list of measured and predicted phases of these elements, in the same method. Most of those were relaxed by a learned potential and then loosely by DFT, which in a few left the potential's cell as it was.", "In our tests the cohesive energies of 22 transition metals missed by 0.4 eV per atom on average, and a compound carries its elements' errors in proportion.", "In our tests the cohesive energies of Th to Cm missed by up to 1 eV per atom.", "Our list of phases has no other structure of this formula, so none was compared.", "A partly filled 5f shell has several states in r²SCAN, and a calculation can end in one that is up to 0.1 eV per atom above the lowest, with another gap and another ranking of the magnetic orders.", "The moments on neptunium are the spins alone, without the orbital moment, which opposes the spin and is usually as large or larger. The real moments on neptunium, and their order, may be quite different, or they may vanish.", "Neptunium has no stable isotope, so this crystal is radioactive.", "r²SCAN can choose the wrong magnetic order, or give one to a crystal that really has none."], "caution": "Some of these results are doubtful; see the notes after them.", "structure": {"cell": {"a": 5.546, "b": 5.582, "c": 11.812, "beta": 99.49}, "sites": [["Cu", "4g", 0, 0.2727, 0], ["Np", "2c", 0, 0, 0.5], ["Sb", "4i", 0.4733, 0, 0.2801], ["O", "8j", 0.176, 0.2653, 0.3876], ["Se", "4i", 0.1842, 0, 0.8688]], "relaxed_in": "r²SCAN", "before_relaxation": {"source": "a calculated one from the Alexandria database", "space_group": "C2/m", "cell": {"a": 5.513, "b": 5.521, "c": 11.994, "beta": 100.24}, "sites": [["Cu", "4g", 0, 0.2656, 0], ["Np", "2c", 0, 0, 0.5], ["Sb", "4i", 0.4544, 0, 0.2811], ["O", "8j", 0.1833, 0.2603, 0.3867], ["Se", "4i", 0.1854, 0, 0.8655]]}}, "values": {"formation_energy_eV_per_atom": -1.467, "energy_above_hull_meV_per_atom": 54, "cohesive_energy_eV_per_atom": 4.53, "band_gap_eV": 0.14, "gap_is_direct": false, "least_direct_gap_eV": 0.36, "density_g_per_cm3": 7.64, "volume_Å3_per_atom": 16.39, "magnetic_order": "ferromagnetic", "kind_of_order_is_decided_in_this_method": false, "net_moment_μB_per_formula_unit": 3.0, "formation_energy_with_spin_orbit_eV_per_atom": -1.458, "band_gap_with_spin_orbit_eV": 0.14, "dimensions_of_bonding": 3, "is_polar": false, "nearest_neighbours_Å": {"Sb–O": 2.03, "Np–O": 2.31, "Cu–Se": 2.49}, "neighbours": {"Cu": "4 Se (2 at 2.49 and 2 at 2.51 Å) and 4 Cu (1 at 2.54, 2 at 2.78 and 1 at 3.04 Å) [CuSe₄ tetrahedron, angles 104 to 119°]", "Np": "8 O (4 at 2.31 and 4 at 2.43 Å) [NpO₈ cube]", "Sb": "4 O (2 at 2.03 and 2 at 2.69 Å, the nearest two 80° apart) and 3 Se (1 at 2.79 and 2 at 3.34 Å) [1 more Se at 3.78 Å]", "O": "2 Sb at 2.03 and 2.69 Å and 2 Np at 2.31 and 2.43 Å", "Se": "4 Cu (2 at 2.49 and 2 at 2.51 Å) and 3 Sb (1 at 2.79 and 2 at 3.34 Å)"}, "shortest_distances_of_other_pairs_Å": {"Cu–Sb": 3.57, "Np–Sb": 3.57, "Np–Np": 3.93, "Sb–Sb": 3.93}, "lowest_mixture_of_other_formulas": [{"formula": "Sb2O3", "space_group": "Fd-3m", "share_of_atoms": 0.303, "formation_energy_eV_per_atom": -1.406, "structure_is_from": "the Materials Project"}, {"formula": "NpO2", "space_group": "Fm-3m", "share_of_atoms": 0.273, "formation_energy_eV_per_atom": -3.689, "structure_is_from": "the Materials Project"}, {"formula": "CuSbSe2", "space_group": "Pnma", "share_of_atoms": 0.242, "formation_energy_eV_per_atom": -0.251, "structure_is_from": "the Materials Project"}, {"formula": "Cu3Se2", "space_group": "P-42_1m", "share_of_atoms": 0.151, "formation_energy_eV_per_atom": -0.191, "structure_is_from": "the Materials Project"}, {"formula": "Cu", "share_of_atoms": 0.03}], "energy_above_that_mixture_meV_per_atom": 54}, "notes_on_the_results": {"notes": ["Through its 4 Se, Cu shares edges with 4 Cu and 2 Sb, and corners with 4 Cu (Cu–Se–Cu 104°) and 8 Sb. Through its 8 O, Np shares edges with 4 Np and 8 Sb. Through its 4 O and 3 Se, Sb shares edges with 2 Cu, 4 Np and 4 Sb, and corners with 8 Cu and 2 Sb.", "The formation energy is relative to fcc Cu, α-Np, rhombohedral Sb, O₂ molecules and trigonal Se.", "The magnetic order is undecided, since the lowest states are too close to rank with confidence.", "The band gap is indirect, from a point near k = (0.02, 0.32, −0.46) to a point near k = (0.91, 0, −0.8). Both edges of the gap belong to the majority spin. The least direct gap within one spin lies at a point near k = (0.01, 0.37, −0.49). r²SCAN puts the filled 5f levels of neptunium too high and the empty ones too low, so the real gap may be much wider than r²SCAN's. Here k is in the reciprocal axes of the conventional cell.", "Spin–orbit coupling changes the gap by at most a third, and on average narrows the direct gaps by under a third of the least one, so the bands are taken not to be inverted by it."]}, "run_times": {"relaxation_and_ground_state": ["The learned potential PET-OMat, first guess at the structure, which DFT may not use (11 atoms): 10 s on 4 vCPUs (Intel Xeon).", "r²SCAN single point, 9 runs (11 atoms): from 49 s (98 k-points, spin-polarised, light settings) to 92 s (64 k-points, spin-polarised) on 4 vCPUs (Intel Xeon), summing to 10 min.", "r²SCAN single point, 9 runs (spin-polarised): from 20 s (22 atoms, 49 k-points, light settings) to 85 s (44 atoms, 24 k-points, light settings) on 16 vCPUs (Intel Xeon), summing to 6.3 min.", "r²SCAN relaxation (11 atoms, 120 k-points, spin-polarised, 11 steps): 2.5 min on 16 vCPUs (Intel Xeon).", "r²SCAN single point with band energies, 3 runs (11 atoms, 256 k-points, spin-polarised): from 58 s (bands at 46 k-points) to 90 s (bands at 220 k-points) on 16 vCPUs (Intel Xeon), summing to 3.5 min.", "r²SCAN single point with band energies (11 atoms, 75 k-points, bands at 19 k-points, spin-polarised): 85 s on 4 vCPUs (Intel Xeon).", "r²SCAN+SOC single point with band energies, 2 runs (11 atoms, 75 k-points): 2.4 min (bands at 19 k-points) and 9.1 min (with a search for the band edges over many further k-points) on 16 vCPUs (Intel Xeon).", "Together these used 7.1 vCPU-hours."]}}